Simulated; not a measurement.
{"formula": "ErAlTeO6", "space_group": "P-31c", "property": "refractive index and optical absorption", "method": {"name": "r²SCAN by independent particles, moved to HSE06's gap, without excitons, local fields, phonons or spin–orbit coupling", "program": "our DFT code", "known_error": "We have no test with 4f electrons held in the core, and in our tests on 54 other crystals with direct gaps over 1.2 eV, it missed the refractive index measured below the gap by 3% on average."}, "notes": ["If p, d or f levels of Te form a band edge, spin–orbit coupling mixes them, which can brighten a weak or forbidden transition, though not one that parity forbids, and can shrink the spread between polarisations. The 4f electrons of Er are held in the core, so every transition from or to them is missing, and the real crystal can absorb light below these onsets.", "The remaining notes are on the crystal's structure and ground state.", "Er is calculated as trivalent, with its 4f electrons held in the core, so their moment and levels are left out. Its PAW file is pslibrary's, regenerated with an added f projector that was set by agreement with VASP.", "The gap in r²SCAN is usually too narrow, but the 4f levels that are left out, above all Pr's and Tb's, can really lie inside a wide gap, and make the real one narrower still.", "The ground state's values with spin–orbit coupling are our DFT code's without it, plus the changes that VASP finds in r²SCAN, since our DFT code can't add it with our PAW files that hold 4f electrons in the core."], "values": {"refractive_index_at_long_wavelengths": 1.83, "electronic_permittivity": 3.34, "refractive_index_at_589_nm": 1.85, "refractive_index_at_589_nm_by_polarisation": {"across c": 1.86, "along c": 1.82}, "birefringence_at_long_wavelengths": 0.038, "birefringence_at_589_nm": 0.04, "abbe_number": 55, "onset_of_direct_absorption_at_1_per_μm_eV": 5.87, "onset_above_band_gap_eV": 0.3, "onset_of_direct_absorption_at_10_per_μm_eV": 6.18, "direct_absorption_at_589_nm_per_μm": 0, "efficiency_of_an_ideal_solar_cell_0.5_μm_thick_by_direct_absorption_percent": 0.0}, "structure": {"cell": {"a": 5.005, "c": 9.658}, "sites": [["Er", "2b", 0, 0, 0], ["Al", "2c", "1/3", "2/3", 0.25], ["Te", "2d", "2/3", "1/3", 0.25], ["O", "12i", 0.002, 0.3644, 0.1409]], "relaxed_in": "r²SCAN", "starting_structure": "a calculated one from the Alexandria database"}, "ground_state": {"method": "r²SCAN", "program": "our DFT code", "energy_above_hull_meV_per_atom": 0, "magnetic_order_without_4f_moments": "none"}, "notes_on_the_results": {"notes": ["Every transition is moved up by 1.19 eV, which makes the least direct gap 5.68 eV, as in HSE06. The band gap in HSE06 is 5.57 eV, and without phonons nothing is absorbed between the two.", "The transition across r²SCAN's least direct gap, at Γ, is forbidden or nearly so: its Kane energy 2|p|²/m is under 0.01 eV. The first transition at that point whose mean Kane energy is 1 eV or more lies 0.17 eV higher.", "Some polarisation reaches 1 per μm at 5.84 eV, and at 6.03 eV all of them do, a spread of 0.18 eV. By axis, it is first reached at 6.03 eV across c and 5.84 eV along c.", "Up to 13 eV, the mean ε₂, smoothed by 0.1 eV, has peaks of 2.3 at 7.0 eV and 6.9 at 11.1 eV.", "The onsets share the error of HSE06's gap. In our tests on crystals other than halides to which it gave 4 to 6 eV, HSE06 missed 14 measured band gaps by 0.4 eV on average, nearly always too narrow, and 28 edges of absorption by as much, either way."]}, "run_times": {"this_property": ["Our DFT code, HSE06 single point with band energies (18 atoms, 32 k-points, bands at 1 k-point): 30 s on 16 vCPUs (Intel Xeon).", "Our DFT code, r²SCAN single point with independent-particle optics (18 atoms, 108 k-points, 125 bands, k·p interpolation between the k-points): 2.1 min on 4 vCPUs (Intel Xeon).", "Our DFT code, r²SCAN single point with independent-particle optics (18 atoms, 108 k-points, 1 k-point for the optics, 40 empty bands): 43 s on 4 vCPUs (Intel Xeon).", "Together these used 19 vCPU-minutes."]}}